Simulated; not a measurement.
{"formula": "BaCa2Te3", "space_group": "P-3m1", "property": "electric field gradients and quadrupole couplings", "method": {"name": "r²SCAN+rVV10", "program": "dft", "known_error": "In our tests on 74 crystals, 83 quadrupole couplings of various elements lay typically 10% from the measured ones, and within 25% four times in five, though small ones can be far off."}, "notes": ["The gradients are for atoms at rest. Vzz is the tensor's principal value of largest size. A coupling is the size of eQVzz/h, for the isotope's tabulated quadrupole moment Q (Stone, IAEA, INDC(NDS)-0833, 2021). A site's number counts its element's sites in the structure's order.", "Spin–orbit coupling is left out, which can move the gradients at and beside Te. In our tests it moved some heavy elements' by next to nothing, and Bi's in Bi₂Se₃ by over half.", "The remaining notes are on the crystal's structure and ground state.", "The gap in r²SCAN+rVV10 is typically 20 to 30% too narrow, by our tests.", "With spin–orbit coupling a gap in r²SCAN+rVV10 is usually too narrow, so it needn't be nearer the real one than the gap without."], "values": {"sites": {"Ba": {"Vzz_1e21_V_per_m2": -3.08, "asymmetry": 0.0, "Vzz_axis": "along c", "isotope": "137Ba", "quadrupole_coupling_size_MHz": 17.6, "highest_NQR_line_MHz": 8.78}, "Ca": {"Vzz_1e21_V_per_m2": 0.26, "asymmetry": 0.0, "isotope": "43Ca", "quadrupole_coupling_size_MHz": 0.255, "highest_NQR_line_MHz": 0.055}, "Te1": {"Vzz_1e21_V_per_m2": -3.75, "asymmetry": 0.0}, "Te2": {"Vzz_1e21_V_per_m2": 0.81, "asymmetry": 0.0}}}, "structure": {"cell": {"a": 4.638, "c": 11.419}, "sites": [["Ba", "1a", 0, 0, 0], ["Ca", "2d", "1/3", "2/3", 0.3439], ["Te", "1b", 0, 0, 0.5], ["Te", "2d", "1/3", "2/3", 0.8104]], "relaxed_in": "r²SCAN+rVV10", "starting_structure": "a calculated one from the Alexandria database"}, "ground_state": {"method": "r²SCAN+rVV10", "program": "dft", "energy_above_hull_meV_per_atom": 25, "magnetic_order": "none"}, "run_times": {"this_property": ["r²SCAN+rVV10 single point with electric field gradients (6 atoms, 243 k-points): 12 s on 4 vCPUs (AMD EPYC)."]}}